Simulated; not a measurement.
{"formula": "Ba2YTaO6", "space_group": "Fm-3m", "property": "the electronic and static permittivities, Born charges and optical vibrations at Γ", "method": {"name": "the dielectric response, starting from the crystal as relaxed in RPBE", "program": "our DFT code", "run_in": "RPBE", "as_run": ["Our DFT code calculated the response to a field and the vibrations at Γ by perturbation theory in RPBE, for the relaxed crystal."], "by_quantity": ["birefringence: RPBE, of the electrons alone, at long wavelengths; in size", "refractive index: RPBE, of the electrons alone, at long wavelengths"], "in_general": "Perturbation theory gives the electronic permittivity and, except in most magnets, the Born charges. Where it can't take the ground state's functional, another stands in. Harmonic vibrations give the ions' part. Against measurements, r²SCAN's electronic permittivity was typically 5% off (HSE06's 2%), at worst 31% high or 66% low, and the top frequency 3%. Across 120 crystals, r²SCAN's static permittivity was typically 4% off below 20, and 21% above. Our DFT code gives the electrons' response and force constants. A repeat uses VASP. Our own scripts take slopes where runs give only forces or Berry phases, impose symmetry and sum rules, find the modes, and apply Gonze and Lee's formulas."}, "notes": ["Our DFT code calculated the response to a field and the vibrations at Γ by perturbation theory in RPBE, for the relaxed crystal."], "caution": "Some of these results are doubtful; see the notes after them.", "values": {"electronic_permittivity": 4.55, "static_permittivity": null, "refractive_index": 2.134, "birefringence": 0, "lowest_optical_vibration_at_Γ_in_cm⁻¹": -76, "highest_vibration_at_Γ_without_the_longitudinal_shift_in_cm⁻¹": 769, "highest_vibration_at_Γ_with_the_longitudinal_shift_in_cm⁻¹": 769}, "structure": {"cell": {"a": 8.584}, "sites": [["Ba", "8c", 0.25, 0.25, 0.25], ["Y", "4a", 0, 0, 0], ["Ta", "4b", 0.5, 0.5, 0.5], ["O", "24e", 0.2644, 0, 0]], "relaxed_in": "RPBE", "starting_structure": "a calculated one from the Materials Project"}, "notes_on_the_results": {"notes": ["Electronic permittivity ε∞, with the ions held: 4.55. Well below the gap and above the vibrations, the mean gives a refractive index of 2.134.", "Born charges in e, as means over directions: Ba +2.77, Y +4.72, Ta +6.63, O −2.82 (principal values −4.58, −1.93 and −1.93).", "The static permittivity is too unsure to count as a result. A vibration at Γ is imaginary, at 76i cm⁻¹, so in RPBE the crystal would distort, unless zero-point motion or heat holds it. The ions' response holds only at a minimum. Moving the atoms along the vibration at 76i cm⁻¹ would lower the space group to I4/m, R-3 or C2/m, or further, depending on how its components are combined. As calculated, the static permittivity would be 77.0.", "Optical vibrations at Γ, without the longitudinal shift, in cm⁻¹: 76i (×3), 67* (×3), 80 (×3), 182 (×3), 184* (×3), 246* (×3), 364 (×3), 486* (×3), 517 (×2), 769. Those marked * are infrared-active. The lowest one's kinetic energy is 100% O, and the highest one's 100% O. With the field that a long polar wave brings, the polar vibrations reach 646 cm⁻¹ at most, so the highest frequency is still the 769 of one that isn't polar."], "on_the_method": {"caveats": ["The static permittivity is too unsure to count as a result. A vibration at Γ is imaginary, at 76i cm⁻¹, so in RPBE the crystal would distort, unless zero-point motion or heat holds it."]}}, "run_times": {"this_calculation": ["Our DFT code, RPBE DFPT Γ-point phonons, permittivity and Born charges with their ground state (10 atoms, 4×4×4 k-mesh, 4×4×4 k-mesh for the density and further k-points of its own for the field's response): 34 s on 4 vCPUs (Intel Xeon)."]}}